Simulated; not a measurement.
{"formula": "MgZn7O8", "space_group": "P3m1", "property": "surface energy and band edges", "of": {"face": "(1 1 -2 0)", "terminations": ["Zn4O4, with MgZn3O4 at 1.62 Å beneath it as cut", "MgZn3O4, with Zn4O4 at 1.62 Å beneath it as cut"]}, "method": {"name": "r²SCAN on a slab, with HSE06 for the band edges that are marked so", "program": "dft", "known_error": "In our tests on ten faces, ionisation energies were on average 0.4 eV off in HSE06 and 0.8 in r²SCAN, and up to 1.1 and 1.7 too low (MgO), and seven faces' affinities 0.3 and 0.4 eV off on average, and up to 0.9 and 1.2; the surface energy is untested."}, "notes": ["The cut breaks 12.0 Zn–O (1.97 to 1.98 Å) and 1.7 Mg–O (1.96 Å) bonds per nm², for the two new faces together.", "The slab's two sides differ, so its energy and stress are their means, and any pair of numbers is in the order of the terminations.", "The slab is bare and stoichiometric. A learned potential (PET-OMat) chose its cut and starting positions, from which r²SCAN relaxed it, with its middle held. A reconstruction may have been missed.", "The remaining notes are on the crystal's structure and ground state.", "The gap of an oxide of Zn, Cd, In or tetravalent Sn in r²SCAN is often half the real one."], "values": {"mean_surface_energy_J_per_m2": 1.21, "ionisation_energy_eV": [6.32, 5.92], "electron_affinity_eV": [4.78, 4.37], "ionisation_energy_hse06_eV": [7.13, 6.75], "electron_affinity_hse06_eV": [4.31, 3.93], "mean_tensile_surface_stress_averaged_over_directions_N_per_m": -0.6, "outer_atoms_move_out_from_slab_middle_A": [{"O": 0.0, "Zn": -0.23}, {"Mg": -0.1, "O": 0.0, "Zn": -0.24}]}, "structure": {"cell": {"a": 6.478, "c": 5.199}, "sites": [["Mg", "1a", 0, 0, 0], ["Zn", "1b", "1/3", "2/3", 0.4987], ["Zn", "3d", 0.5007, 0.4993, 0.998], ["Zn", "3d", 0.8332, 0.1668, 0.5005], ["O", "1a", 0, 0, 0.3792], ["O", "1b", "1/3", "2/3", 0.8799], ["O", "3d", 0.5001, 0.4999, 0.3796], ["O", "3d", 0.8342, 0.1658, 0.8809]], "relaxed_in": "r²SCAN", "starting_structure": "a calculated one from the Materials Project", "slab": {"atoms": 96, "thickness_A": 19.4, "surface_cell": {"a": 5.2, "b": 11.22, "gamma": 90.0}}}, "ground_state": {"method": "r²SCAN", "program": "dft", "energy_above_hull_meV_per_atom": 12, "magnetic_order": "none"}, "notes_on_the_results": {"notes": ["Another cut of this face gives 1.22 J/m²."]}, "run_times": {"this_property": ["The learned potential PET-OMat, first guess at the structure, which DFT may not use (16 atoms): 9 s on 4 vCPUs (Intel Xeon).", "The learned potential PET-OMat, screening and relaxations of candidate slabs, 3 runs (at most 128 atoms): from 43 s (1 face) to 7.8 min (12 faces) on 16 vCPUs, summing to 9.6 min.", "r²SCAN single point, 18 runs (cell with vacuum): from 20 s (48 atoms, 16 k-points) to 1.8 min (128 atoms, 8 k-points) on 16 vCPUs (AMD EPYC), summing to 14 min.", "r²SCAN single point, 8 runs: from 14 s (16 atoms, 80 k-points) to 2.9 min (80 atoms, 8 k-points, cell with vacuum) on 4 vCPUs, summing to 5.5 min.", "r²SCAN relaxation in a fixed cell, 2 runs (32 atoms, 12 k-points, cell with vacuum, 4 steps): 28 to 46 s each on 4 vCPUs.", "r²SCAN relaxation in a fixed cell, 10 runs (cell with vacuum): from 27 s (48 atoms, 12 k-points, 5 steps) to 75 s (128 atoms, 4 k-points, 5 steps) on 16 vCPUs, summing to 8.2 min.", "r²SCAN single point with band energies, 6 runs (bands at 22 k-points, cell with vacuum): from 51 s (48 atoms, 16 k-points) to 4.8 min (128 atoms, 8 k-points) on 16 vCPUs (AMD EPYC), summing to 15 min.", "r²SCAN single point with band energies, 2 runs (16 atoms, bands at 1 k-point): 12 s (60 k-points) and 12 s (48 k-points) on 4 vCPUs (AMD EPYC).", "HSE06 single point (16 atoms, 60 k-points): 14 s on 16 vCPUs (AMD EPYC).", "HSE06 single point, 6 runs (cell with vacuum): from 2.9 min (32 atoms, 6 k-points) to 33 min (80 atoms, 3 k-points) on 16 vCPUs (AMD EPYC), summing to 1.9 h.", "Together these used 43 vCPU-hours.", "These runs were for 6 cuts of its faces together."]}}